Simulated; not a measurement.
{"formula": "KSbF5", "space_group": "Cm", "property": "orbital make-up of the electronic states", "method": {"name": "r²SCAN, with Löwdin's projections of the states", "program": "our DFT code", "known_error": "In our tests on 61 crystals, our DFT code and VASP agreed within 0.05 eV on a centre and 1 point on a share nine times in ten, but another choice of orbitals often changes a share by 10 to 60% of itself, and typically moves a centre by 0.1 eV, or by 0.3 for an early metal's d and 0.7 for a metal's p."}, "notes": ["Our DFT code projects the states on free atoms' orbitals, made orthogonal by Löwdin's method, and our own script averages over energy, so counts and shares are approximate.", "A shell's centre is the mean energy of the middle 80% of its filled states, over all its element's atoms, and its marks are the means around their 10% and 90% points. Its count includes its share of the bonds, so a formally empty shell has one too.", "What a shell has below the lowest energy that is counted, as in the 2s bands of N, O and F, is left out, so its count can be short.", "Energies are from the valence-band top, and states are counted down to −12 eV, or −17 for K 3p and Sb 5s. A shell may have gaps between its marks, so its centre is a mean and needn't be a level. Weight in a distant band can pull a mark far out, and the centre too.", "The shares of the highest filled and the lowest empty state are means over any states that are degenerate with them. Those within 0.3 eV can differ, since a flatter band nearby can outweigh that state.", "The rest of the states lies in shells that aren't named, such as most elements' outer s, or in no orbital, as between the atoms. Most metals' empty p shells aren't projected on, so their neighbours' counts and shares take in part of that weight.", "These states are calculated without spin–orbit coupling, which would split Sb 5p.", "The remaining notes are on the crystal's structure and ground state.", "The gap of a halide in r²SCAN is typically 25 to 35% too narrow, by our tests."], "caution": "The crystal's structure or ground state is in some doubt; see the notes after the results.", "structure": {"cell": {"a": 7.554, "b": 7.292, "c": 9.174, "beta": 104.34}, "sites": [["K", "2a", 0, 0, 0], ["K", "2a", -0.0528, 0, 0.5523], ["Sb", "2a", 0.4546, 0, 0.7417], ["Sb", "2a", 0.4865, 0, 0.2815], ["F", "2a", 0.2461, 0, 0.3098], ["F", "2a", 0.2297, 0, 0.8063], ["F", "2a", 0.619, 0, 0.9381], ["F", "2a", 0.7316, 0, 0.2662], ["F", "4b", 0.0568, 0.3182, 0.4351], ["F", "4b", 0.4162, 0.1849, 0.1348], ["F", "4b", 0.4176, 0.2761, 0.7667]], "relaxed_in": "r²SCAN", "starting_structure": "a calculated one from the Alexandria database"}, "values": {"filled_shells": {"K 3p": {"electrons_per_atom": 6.0, "centre_eV": -10.89, "lower_mark_eV": -11.2, "upper_mark_eV": -10.6}, "Sb 5s": {"electrons_per_atom": 1.1, "centre_eV": -6.22, "lower_mark_eV": -9.1, "upper_mark_eV": -0.1}, "Sb 5p": {"electrons_per_atom": 1.0, "centre_eV": -4.39, "lower_mark_eV": -6.1, "upper_mark_eV": -0.3}, "F 2p": {"electrons_per_atom": 5.6, "centre_eV": -3.51, "lower_mark_eV": -5.7, "upper_mark_eV": -2.0}}, "shares_within_0.3_eV_of_the_valence_band_top_percent": {"F 2p": 51, "Sb 5s": 29, "Sb 5p": 16, "the rest": 4}, "shares_within_0.3_eV_of_the_conduction_band_bottom_percent": {"Sb 5s": 44, "F 2p": 34, "Sb 5p": 1, "the rest": 21}, "shares_of_the_highest_filled_state_percent": {"F 2p": 50, "Sb 5s": 30, "Sb 5p": 17, "the rest": 2}, "shares_of_the_lowest_empty_state_percent": {"Sb 5s": 38, "F 2p": 31, "Sb 5p": 2, "the rest": 29}}, "ground_state": {"method": "r²SCAN", "program": "our DFT code", "energy_above_hull_meV_per_atom": 39, "magnetic_order": "none"}, "notes_on_the_results": {"notes": ["The highest energy at which K 3p holds most of the states is −10.62 eV, and the next band begins 1.40 eV above that.", "The remaining notes are on the crystal's structure and ground state.", "The crystal's relaxation moved far from the starting structure."]}, "run_times": {"this_property": ["Our DFT code, r²SCAN single point with density of states (14 atoms, 75 k-points, 847-point k-mesh for the density of states): 51 s on 16 vCPUs (Intel Xeon)."]}}